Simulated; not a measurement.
{"formula": "BeSe", "space_group": "F-43m", "property": "lattice thermal conductivity", "of": {"temperature_K": 600}, "method": {"name": "the phonons' Boltzmann equation with three-phonon, four-phonon and isotope scattering, and wave-like tunnelling between branches, on forces from r²SCAN", "program": "The DFT code, phono3py 4.13 and FourPhonon 1.3, with our own scripts for the force constants", "known_error": "In our test of r²SCAN near 300 K on 44 crystals that are bonded in three dimensions, it lay typically 13% above single crystals' measured values and 50% above polycrystals', and one in ten was off by a factor of 2."}, "notes": ["The conductivity is a mean over directions, for the perfect lattice as it is at 0 K, whether or not that survives to this temperature.", "The force constants were fitted to the forces in 76 randomly displaced supercells, with Born charges found by perturbation theory with r²SCAN.", "The strongest bonds set the cubic forces' share, which says little of a loosely held atom.", "The carriers' medians are weighted by the heat that each mode carries, and that of the free path needn't be the product of the other two. These medians follow whichever modes still carry the heat, so more scattering can raise them.", "Branches are counted from the lowest at each wavevector.", "The phonons' mesh has 9,261 wavevectors, and a listed mode's share of the heat is that of all its equivalent wavevectors together. The modes nearest Γ also stand for the longer waves that the mesh misses, so their shares, and those of the lowest frequencies, depend on the mesh. The four-phonon rates are sampled at random, so the lifetime and share of a mode that is scattered mostly that way can be far off.", "The grains' walls are taken to scatter every phonon.", "Wavevectors q are in the reciprocal axes of the conventional cell.", "The remaining notes are on the crystal's structure and ground state.", "The gap in r²SCAN is typically 20 to 30% too narrow, by our tests."], "values": {"conductivity_W_per_m_K": 51, "isotopically_pure_conductivity_W_per_m_K": 73, "conductivity_in_100_nm_grains_W_per_m_K": 27, "lattice_thermal_diffusivity_mm2_per_s": 22, "isochoric_heat_capacity_MJ_per_m3_K": 2.26, "heat_carriers": {"median_free_path_nm": 66, "median_speed_km_per_s": 3.1, "median_lifetime_ps": 20, "percent_of_heat_capacity_that_carries_half_the_heat": 6.9}, "frequency_below_which_heat_is_carried_cm-1": {"50%": 122, "90%": 175}, "percent_of_heat_by_frequency_cm-1": {"0 to 20": 2, "20 to 40": 13, "40 to 60": 9, "60 to 80": 6, "80 to 100": 6, "100 to 120": 12, "120 to 140": 15, "140 to 160": 16, "160 to 180": 12, "180 to 200": 5, "over 200": 3}, "percent_of_heat_by_branch": {"1": 31, "2": 39, "3": 29, "4": 0, "5": 0, "6": 1}, "modes_that_carry_the_most_heat": [{"branch": 3, "at": "q = (2/21, 0, 0)", "equivalent_wavevectors": 6, "frequency_cm-1": 35, "speed_km_per_s": 5.6, "lifetime_ps": 380, "percent_of_heat": 3.1}, {"branch": 3, "at": "q = (1/21, 1/21, 1/21)", "equivalent_wavevectors": 8, "frequency_cm-1": 35, "speed_km_per_s": 6.4, "lifetime_ps": 140, "percent_of_heat": 2.2}, {"branch": 1, "at": "q = (2/21, 2/21, 0)", "equivalent_wavevectors": 12, "frequency_cm-1": 27, "speed_km_per_s": 3.0, "lifetime_ps": 460, "percent_of_heat": 1.9}, {"branch": 1, "at": "q = (1/7, 1/21, 1/21)", "equivalent_wavevectors": 24, "frequency_cm-1": 37, "speed_km_per_s": 3.8, "lifetime_ps": 150, "percent_of_heat": 1.8}, {"branch": 2, "at": "q = (1/7, 1/21, 1/21)", "equivalent_wavevectors": 24, "frequency_cm-1": 39, "speed_km_per_s": 3.7, "lifetime_ps": 120, "percent_of_heat": 1.3}, {"branch": 1, "at": "q = (1/7, 1/7, 1/21)", "equivalent_wavevectors": 24, "frequency_cm-1": 41, "speed_km_per_s": 2.9, "lifetime_ps": 190, "percent_of_heat": 1.2}, {"branch": 1, "at": "q = (4/21, 2/21, 0)", "equivalent_wavevectors": 24, "frequency_cm-1": 46, "speed_km_per_s": 3.6, "lifetime_ps": 120, "percent_of_heat": 1.2}, {"branch": 2, "at": "q = (1/21, 1/21, 1/21)", "equivalent_wavevectors": 8, "frequency_cm-1": 18, "speed_km_per_s": 3.4, "lifetime_ps": 280, "percent_of_heat": 1.2}], "heat_capacity_weighted_anharmonic_linewidth_percent_of_frequency": 0.7, "cubic_forces_at_classical_thermal_displacements_percent_of_harmonic": 22, "four_phonon_percent_of_heat_carrying_phonons_scattering": 23, "tunnelling_percent_of_conductivity": 0}, "structure": {"cell": {"a": 5.163}, "sites": [["Be", "4a", 0, 0, 0], ["Se", "4c", 0.25, 0.25, 0.25]], "relaxed_in": "r²SCAN", "starting_structure": "a calculated one from the Materials Project"}, "ground_state": {"method": "r²SCAN", "program": "dft", "energy_above_hull_meV_per_atom": 0, "magnetic_order": "none"}, "notes_on_the_results": {"notes": ["The conductivity would be 42% higher without four-phonon scattering, and 9% lower in the relaxation-time approximation.", "Our own correction for the longest sound waves, which phono3py's mesh samples poorly, gives 5% of the conductivity.", "A separate calculation of its harmonic spectrum, by frozen waves, found no imaginary mode at its own wavevectors."]}, "run_times": {"this_property": ["Drawing of randomly displaced supercells: 1 s on 4 vCPUs (AMD EPYC).", "r²SCAN single point, 74 runs: from 6 s (18 atoms, 20 k-points) to 26 s (32 atoms, 15 k-points) on 4 vCPUs (AMD EPYC), summing to 14 min.", "r²SCAN single point, 6 runs: from 5 s (24 atoms, 30 k-points) to 25 s (30 atoms, 36 k-points) on 16 vCPUs, summing to 76 s.", "r²SCAN DFPT permittivity and Born charges with their ground state (2 atoms, 7×7×7 k-mesh, 8×8×8 k-mesh for the field's response in a reduced basis): 12 s on 4 vCPUs (AMD EPYC).", "phono3py and FourPhonon, phonon Boltzmann transport with three-phonon scattering and randomly sampled four-phonon processes, after a fit of force constants to given forces (2 atoms, 9,261 three-phonon q-points): 98 s on 16 vCPUs (AMD EPYC).", "Together these used 1.7 vCPU-hours."]}}